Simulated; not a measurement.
{"formula": "AgCl2", "space_group": "C2/m", "property": "refractive index and optical absorption", "method": {"name": "r²SCAN+rVV10 by independent particles, moved to HSE06's gap, without excitons, local fields, phonons or spin–orbit coupling", "program": "dft", "known_error": "We have no test on magnets, and in our tests on 54 other crystals with direct gaps over 1.2 eV, it missed the refractive index measured below the gap by 3% on average."}, "notes": ["The onsets share the error of HSE06's gap. We have no test on such magnets, and in our tests on 44 magnetic insulators of 3d metals HSE06 missed the measured gap by 0.7 eV on average.", "The remaining notes are on the crystal's structure and ground state.", "Without a U, the gap in r²SCAN+rVV10 of a compound with moments on an open d shell can be several times too narrow.", "r²SCAN+rVV10 can choose the wrong magnetic order, or give one to a crystal that really has none."], "caution": "Some of these results are doubtful; see the notes after them.", "values": {"refractive_index_at_long_wavelengths": 2.75, "electronic_permittivity": 8.05, "refractive_index_at_589_nm": 0.78, "refractive_index_at_589_nm_by_polarisation": {"at 6° from c": 0.12, "at 7° from b": 0.25, "nearly perpendicular to the bc plane": 1.98}, "birefringence_at_long_wavelengths": 1.513, "birefringence_at_589_nm": 1.862, "abbe_number": null, "onset_of_direct_absorption_at_1_per_μm_eV": 1.48, "onset_above_band_gap_eV": 0.05, "onset_of_direct_absorption_at_10_per_μm_eV": 1.64, "direct_absorption_at_589_nm_per_μm": null, "efficiency_of_an_ideal_solar_cell_0.5_μm_thick_by_direct_absorption_percent": 30.6}, "structure": {"cell": {"a": 7.164, "b": 3.561, "c": 6.73, "beta": 123.28}, "sites": [["Ag", "2a", 0, 0, 0], ["Cl", "4i", 0.5061, 0, 0.2556]], "relaxed_in": "r²SCAN+rVV10", "starting_structure": "a calculated one, made by putting other elements into a structure from the Materials Project or the Crystallography Open Database and relaxing it with the learned potential PET-OMat"}, "ground_state": {"method": "r²SCAN+rVV10", "program": "dft", "energy_above_hull_meV_per_atom": 7, "magnetic_order": "antiferromagnetic"}, "notes_on_the_results": {"notes": ["Every transition is moved up by 1.00 eV, which makes the least direct gap 1.48 eV, as in HSE06. The band gap in HSE06 is 1.44 eV, and without phonons nothing is absorbed between the two.", "The transition across r²SCAN+rVV10's least direct gap is weak: its Kane energy 2|p|²/m is 0.03 eV, as a mean over polarisations. The first transition at that point whose mean Kane energy is 1 eV or more lies 2.00 eV higher.", "Some polarisation reaches 1 per μm at 1.48 eV, and at 1.67 eV all of them do, a spread of 0.19 eV. The first polarisation lies nearly perpendicular to the ac plane and the last perpendicular to the bc plane, 84° apart.", "Up to 8 eV, the mean ε₂, smoothed by 0.1 eV, has peaks of 30 at 1.7 eV and 7.3 at 3.3 eV.", "Light of 589 nm lies above the direct gap, so the index there is the real part of a complex one, which we haven't tested and which can change fast with the wavelength. The mean index rises by 0.3365 from 656 to 486 nm, for an Abbe number of -0.6, which doesn't count, since the crystal absorbs at or near those wavelengths.", "The mean indices, the absorption, its onsets and the efficiency are from n and k averaged over the three principal polarisations, whose permittivities are the eigenvalues of the complex tensor. The electronic permittivity is the mean of those eigenvalues in the static limit, and so needn't be the mean index squared. At 589 nm the three polarisations have indices of 0.12, 0.25 and 1.97, and coefficients 4πk/λ of 60, 22 and 1.9 per μm. The onsets that are given for single polarisations are for linear ones, which needn't be these. Where the polarisations differ much, a real film or powder can be far from their mean, depending on its grains' size and orientation. For the first polarisation, ε₁ is negative, and a flat face would reflect 95% of the light, so the coefficient says how fast light dies away inside the crystal, and not how much of a beam is absorbed. For the second polarisation, ε₁ is negative, and a flat face would reflect 63% of the light, so the coefficient says how fast light dies away inside the crystal, and not how much of a beam is absorbed. No mean absorption is given at that wavelength, since at least one polarisation both absorbs and has a negative ε₁, with a reflectance of over 90%, so its coefficient is no fair measure of its absorption. Strong transitions at lower photon energies push at least one polarisation's ε₁ near or below zero there. Local fields and those transitions' lifetimes would move and weaken that resonance, so the values at this wavelength are only rough.", "Sunlight (AM1.5G) offers 31.4 mA/cm² above the band gap of 1.44 eV, of which a film 500 nm thick on a mirror, with no reflection at its front, absorbs 29.2. With only the radiative loss of a perfect absorber with that gap, a film's efficiency would be 30.6%. That is as uncertain as the absorption near the edge.", "The shift exceeds the gap that it corrects, so the strength of the absorption near the edge is uncertain. Where that absorption is strong, the index is uncertain too, even at long wavelengths. In a magnet one shift for all transitions is crude, and those within an ion's own shell, which colour many such crystals, are missing. Its magnetic order, with its orbitals, has less symmetry than the given structure, and so adds to any difference between polarisations. Domains, or warmth, would average that part out. Local fields would lower the index and the absorption most for light polarised perpendicular to its chains.", "The remaining notes are on the crystal's structure and ground state.", "Learned potentials relaxed some other structures of this formula and put them higher, and DFT didn't calculate them, so one may still be lower.", "A non-collinear magnetic order, of which none was calculated, is likely to be lower.", "In its magnetic order, a distortion shifts atoms by up to 0.02 Å, which is averaged out in the structure that is given."]}, "run_times": {"this_property": ["HSE06 single point with band energies (12 atoms, 30 k-points, bands at 10 k-points, spin-polarised): 62 s on 16 vCPUs (AMD EPYC).", "r²SCAN+rVV10 single point with independent-particle optics (12 atoms, 1,000 k-points, 120 bands, k·p interpolation between the k-points, spin-polarised): 6.7 min on 16 vCPUs (Intel Xeon).", "r²SCAN+rVV10 single point with independent-particle optics (12 atoms, 1,000 k-points, 1 k-point for the optics, 16 empty bands, spin-polarised): 2.9 min on 16 vCPUs (Intel Xeon).", "Together these used 2.8 vCPU-hours."]}}